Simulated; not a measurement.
{"series": "AlN with 4 Zn on cation sites and 4 X on cation sites, in a cell of 48 formula units, as a film at -3% strain", "what_changes": "the element X", "about": "These values are gathered from the members' own records, and the series may have further members that aren't given here. A pair of members is compared in the methods that have both. The methods disagree on it if two put it in opposite orders, each by more than any stated margin, and it's otherwise too close to tell if one is within that margin. Signs are counted likewise. A percentage is null where the mean size is within the margin. Agreement between methods doesn't show that they're right.", "quantities": [{"quantity": "the wurtzite phase's gap, in eV", "methods_and_checks": ["DFT, from structures that the learned potential PET-MAD proposed. Each semilocal functional has its own relaxations, and any other method is a single point on those of r²SCAN+rVV10. A film is a bulk cell, strained from its own composition's stress-free wurtzite phase. The gap counts a defect's level. The nearest checks against measurements follow. The HSE06 gap, against AlScN, AlBN, AlYN and ZnMgO films: 12% off on 13 values (mark 10%); the changes are 39% off; 7 of 8 go the right way. This missed our marks."], "members": [{"member": "Ti", "r²SCAN+rVV10": 2.01, "r²SCAN": 2.01, "PBEsol": 1.74, "LDA": 1.71, "HSE06": 2.96}, {"member": "Zr", "r²SCAN+rVV10": 2.68, "r²SCAN": 2.7, "PBEsol": 2.31, "LDA": 2.29, "HSE06": 3.5}, {"member": "Hf", "r²SCAN+rVV10": 2.84, "r²SCAN": 2.87, "PBEsol": 2.43, "LDA": 2.42, "HSE06": 3.67}, {"member": "Si", "r²SCAN+rVV10": 4.02, "r²SCAN": 4.03, "PBEsol": 3.33, "LDA": 3.54, "HSE06": 4.87}], "agreement": {"margin": 0.03, "all methods": {"on_each_member's_sign": {"agree": 4, "disagree": 0}, "on_each_pair's_order": {"agree": 6, "disagree": 0}}, "r²SCAN against r²SCAN+rVV10": {"on_each_member's_sign": {"agree": 4, "disagree": 0}, "on_each_pair's_order": {"agree": 6, "disagree": 0}, "mean_difference": 0.015, "mean_absolute_difference_as_percent_of_the_mean_size": 0.5, "mean_absolute_difference_in_changes_between_members_as_percent_of_their_mean_size": 1.6}, "PBEsol against r²SCAN+rVV10": {"on_each_member's_sign": {"agree": 4, "disagree": 0}, "on_each_pair's_order": {"agree": 6, "disagree": 0}, "mean_difference": -0.435, "mean_absolute_difference_as_percent_of_the_mean_size": 15.1, "mean_absolute_difference_in_changes_between_members_as_percent_of_their_mean_size": 21.0}, "LDA against r²SCAN+rVV10": {"on_each_member's_sign": {"agree": 4, "disagree": 0}, "on_each_pair's_order": {"agree": 6, "disagree": 0}, "mean_difference": -0.397, "mean_absolute_difference_as_percent_of_the_mean_size": 13.8, "mean_absolute_difference_in_changes_between_members_as_percent_of_their_mean_size": 9.2}, "HSE06 against r²SCAN+rVV10": {"on_each_member's_sign": {"agree": 4, "disagree": 0}, "on_each_pair's_order": {"agree": 6, "disagree": 0}, "mean_difference": 0.863, "mean_absolute_difference_as_percent_of_the_mean_size": 29.9, "mean_absolute_difference_in_changes_between_members_as_percent_of_their_mean_size": 6.6}}}, {"quantity": "the barrier to uniform reversal by the layered hexagonal structure, in meV per formula unit", "methods_and_checks": ["DFT, from structures that the learned potential PET-MAD proposed. Each semilocal functional has its own relaxations, and any other method is a single point on those of r²SCAN+rVV10. A film is a bulk cell, strained from its own composition's stress-free wurtzite phase. A barrier is its top over the starting state, so it leaves out the larger climb from any lower structure on the way. Barriers have no measured values. The nearest checks against measurements follow, for r²SCAN+rVV10. The steepest slope of a uniform reversal's energy against its polarisation, in stress-free cells, against alloy films' coercive fields: 4.0 times as large on 9 values (mark 50%). This missed our marks. In clamped AlScN it's 6 times. Films switch by nuclei and moving walls. That slope's relative changes, against those of coercive fields: the changes are 39% off; 12 of 14 go the right way. This met our marks."], "members": [{"member": "Ti", "r²SCAN+rVV10": 598.3, "r²SCAN": 597.8, "PBEsol": 556.7, "LDA": 574.0, "HSE06": 592.9}, {"member": "Zr", "r²SCAN+rVV10": 584.9, "r²SCAN": 581.4, "PBEsol": 547.6, "LDA": 566.1, "HSE06": 577.3}, {"member": "Hf", "r²SCAN+rVV10": 591.0, "r²SCAN": 587.9, "PBEsol": 553.2, "LDA": 572.2, "HSE06": 587.0}, {"member": "Si", "r²SCAN+rVV10": 691.0, "r²SCAN": 685.3, "PBEsol": 650.9, "LDA": 672.0, "HSE06": 688.5}], "agreement": {"margin": 2.0, "all methods": {"on_each_member's_sign": {"agree": 4, "disagree": 0}, "on_each_pair's_order": {"agree": 5, "disagree": 0, "too_close_to_tell": 1}}, "r²SCAN against r²SCAN+rVV10": {"on_each_member's_sign": {"agree": 4, "disagree": 0}, "on_each_pair's_order": {"agree": 6, "disagree": 0}, "mean_difference": -3.2, "mean_absolute_difference_as_percent_of_the_mean_size": 0.5, "mean_absolute_difference_in_changes_between_members_as_percent_of_their_mean_size": 4.9}, "PBEsol against r²SCAN+rVV10": {"on_each_member's_sign": {"agree": 4, "disagree": 0}, "on_each_pair's_order": {"agree": 6, "disagree": 0}, "mean_difference": -39.2, "mean_absolute_difference_as_percent_of_the_mean_size": 6.4, "mean_absolute_difference_in_changes_between_members_as_percent_of_their_mean_size": 4.7}, "LDA against r²SCAN+rVV10": {"on_each_member's_sign": {"agree": 4, "disagree": 0}, "on_each_pair's_order": {"agree": 5, "disagree": 0, "too_close_to_tell": 1}, "mean_difference": -20.2, "mean_absolute_difference_as_percent_of_the_mean_size": 3.3, "mean_absolute_difference_in_changes_between_members_as_percent_of_their_mean_size": 5.1}, "HSE06 against r²SCAN+rVV10": {"on_each_member's_sign": {"agree": 4, "disagree": 0}, "on_each_pair's_order": {"agree": 6, "disagree": 0}, "mean_difference": -4.88, "mean_absolute_difference_as_percent_of_the_mean_size": 0.8, "mean_absolute_difference_in_changes_between_members_as_percent_of_their_mean_size": 5.1}}}, {"quantity": "the barrier on the lowest free path found, in meV per formula unit", "methods_and_checks": ["DFT, from structures that the learned potential PET-MAD proposed. Each semilocal functional has its own relaxations, and any other method is a single point on those of r²SCAN+rVV10. A film is a bulk cell, strained from its own composition's stress-free wurtzite phase. A barrier is its top over the starting state, so it leaves out the larger climb from any lower structure on the way. On a free path the rows of atoms needn't reverse in step, so its barrier depends on the cell's size. The main method is r²SCAN+rVV10. The other methods have only the saddle that is highest in the main one. Barriers have no measured values. The nearest checks against measurements follow, for r²SCAN+rVV10. The steepest slope of a uniform reversal's energy against its polarisation, in stress-free cells, against alloy films' coercive fields: 4.0 times as large on 9 values (mark 50%). This missed our marks. In clamped AlScN it's 6 times. Films switch by nuclei and moving walls. That slope's relative changes, against those of coercive fields: the changes are 39% off; 12 of 14 go the right way. This met our marks."], "members": [{"member": "Ti", "note": "Its own record lists a doubt. ", "r²SCAN+rVV10": 90.7, "r²SCAN": 85.7, "PBEsol": 89.9, "LDA": 94.4, "HSE06": 86.1}, {"member": "Zr", "r²SCAN+rVV10": 96.9, "r²SCAN": 91.7, "PBEsol": 95.9, "LDA": 100.2, "HSE06": 92.2}, {"member": "Hf", "r²SCAN+rVV10": 97.2, "r²SCAN": 92.0, "PBEsol": 95.3, "LDA": 100.2, "HSE06": 91.6}, {"member": "Si", "r²SCAN+rVV10": 97.5, "r²SCAN": 92.6, "PBEsol": 95.8, "LDA": 100.4, "HSE06": 92.9}], "agreement": {"margin": 2.0, "all methods": {"on_each_member's_sign": {"agree": 4, "disagree": 0}, "on_each_pair's_order": {"agree": 3, "disagree": 0, "too_close_to_tell": 3}}, "r²SCAN against r²SCAN+rVV10": {"on_each_member's_sign": {"agree": 4, "disagree": 0}, "on_each_pair's_order": {"agree": 3, "disagree": 0, "too_close_to_tell": 3}, "mean_difference": -5.08, "mean_absolute_difference_as_percent_of_the_mean_size": 5.3, "mean_absolute_difference_in_changes_between_members_as_percent_of_their_mean_size": 5.3}, "PBEsol against r²SCAN+rVV10": {"on_each_member's_sign": {"agree": 4, "disagree": 0}, "on_each_pair's_order": {"agree": 3, "disagree": 0, "too_close_to_tell": 3}, "mean_difference": -1.35, "mean_absolute_difference_as_percent_of_the_mean_size": 1.4, "mean_absolute_difference_in_changes_between_members_as_percent_of_their_mean_size": 19.3}, "LDA against r²SCAN+rVV10": {"on_each_member's_sign": {"agree": 4, "disagree": 0}, "on_each_pair's_order": {"agree": 3, "disagree": 0, "too_close_to_tell": 3}, "mean_difference": 3.23, "mean_absolute_difference_as_percent_of_the_mean_size": 3.4, "mean_absolute_difference_in_changes_between_members_as_percent_of_their_mean_size": 13.0}, "HSE06 against r²SCAN+rVV10": {"on_each_member's_sign": {"agree": 4, "disagree": 0}, "on_each_pair's_order": {"agree": 3, "disagree": 0, "too_close_to_tell": 3}, "mean_difference": -4.88, "mean_absolute_difference_as_percent_of_the_mean_size": 5.1, "mean_absolute_difference_in_changes_between_members_as_percent_of_their_mean_size": 15.0}}}, {"quantity": "the polarisation that reverses by the layered hexagonal structure, in μC/cm²", "methods_and_checks": ["DFT, from structures that the learned potential PET-MAD proposed. Each semilocal functional has its own relaxations, and any other method is a single point on those of r²SCAN+rVV10. A film is a bulk cell, strained from its own composition's stress-free wurtzite phase. The nearest checks against measurements follow, for r²SCAN+rVV10. The polarisation, against the remanent one of AlScN, AlBN, AlYN, AlGdN, GaScN and ZnMgO films: 7% off on 15 values (mark 10%); the changes are 37% off; 6 of 6 go the right way. This met our marks."], "members": [{"member": "Ti", "r²SCAN+rVV10": 146.0, "r²SCAN": 145.5, "PBEsol": 145.4, "LDA": 148.0}, {"member": "Zr", "r²SCAN+rVV10": 141.5, "r²SCAN": 141.0, "PBEsol": 140.9, "LDA": 143.2}, {"member": "Hf", "r²SCAN+rVV10": 142.1, "r²SCAN": 141.6, "PBEsol": 141.4, "LDA": 143.9}, {"member": "Si", "r²SCAN+rVV10": 151.2, "r²SCAN": 150.6, "PBEsol": 150.5, "LDA": 153.2}], "agreement": {"margin": 0.3, "all methods": {"on_each_member's_sign": {"agree": 4, "disagree": 0}, "on_each_pair's_order": {"agree": 6, "disagree": 0}}, "r²SCAN against r²SCAN+rVV10": {"on_each_member's_sign": {"agree": 4, "disagree": 0}, "on_each_pair's_order": {"agree": 6, "disagree": 0}, "mean_difference": -0.525, "mean_absolute_difference_as_percent_of_the_mean_size": 0.4, "mean_absolute_difference_in_changes_between_members_as_percent_of_their_mean_size": 0.9}, "PBEsol against r²SCAN+rVV10": {"on_each_member's_sign": {"agree": 4, "disagree": 0}, "on_each_pair's_order": {"agree": 6, "disagree": 0}, "mean_difference": -0.65, "mean_absolute_difference_as_percent_of_the_mean_size": 0.4, "mean_absolute_difference_in_changes_between_members_as_percent_of_their_mean_size": 1.2}, "LDA against r²SCAN+rVV10": {"on_each_member's_sign": {"agree": 4, "disagree": 0}, "on_each_pair's_order": {"agree": 6, "disagree": 0}, "mean_difference": 1.88, "mean_absolute_difference_as_percent_of_the_mean_size": 1.3, "mean_absolute_difference_in_changes_between_members_as_percent_of_their_mean_size": 3.3}}}]}